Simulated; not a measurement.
{"formula": "PrOI", "space_group": "P4/nmm", "property": "Seebeck coefficient against doping and temperature", "of": {"carriers": "electrons"}, "method": {"name": "Boltzmann equation at a constant relaxation time, on r²SCAN's bands with spin–orbit coupling and without rVV10", "program": "VASP 6.6.1 and BoltzTraP2 26.3.1", "known_error": "In our only tests with gaps over 1 eV in r²SCAN, on three oxides and TiCoSb, whose gaps reach 2.2 eV, it fell short of all 14 measured coefficients, typically by a third. Our checks add no k-points between the lines that a note describes, so a value can occasionally be off by several times what they show, above all where many bands cross near an edge, as in a supercell."}, "notes": ["The bands are VASP's, with its own PAW files, since our DFT code can't give spin–orbit coupling with the PAW files that we made to hold 4f in the core. So their gap without the coupling can differ from the ground state's.", "Each mass is that of one parabolic band with as many electrons and the same conductivity or Seebeck coefficient.", "The values without an axis are for grains of all orientations side by side.", "While one sign of carrier conducts, the coefficient depends on how the relaxation time changes with energy, and not on its length. The second set of values has scattering in proportion to the density of states, which in doped crystals missed measurements by more, nearly always falling short, and sometimes had the wrong sign.", "Doping only moves the Fermi level in the static crystal's bands, which is crude at 10²¹ per cm³. Phonon drag and polarons are left out, and whether the crystal can be so doped or so heated isn't calculated.", "The remaining notes are on the crystal's structure and ground state.", "Pr is calculated as trivalent, with its 4f electrons held in the core, so their moment and levels are left out. Its PAW file is pslibrary's, regenerated with an added f projector that was set by agreement with VASP.", "Pr's filled 4f level can really lie above the anions' bands, and narrow the gap greatly.", "The gap in r²SCAN+rVV10 is usually too narrow, unless a real 4f level lies inside it.", "With spin–orbit coupling a gap in r²SCAN+rVV10 is usually too narrow, so it needn't be nearer the real one than the gap without.", "The ground state's values with spin–orbit coupling are our DFT code's without it, plus the changes that VASP finds in r²SCAN, since our DFT code can't add it with our PAW files that hold 4f electrons in the core."], "caution": "Some of these results are doubtful; see the notes after them.", "values": {"net_doping_per_cm3": [1e+18, 1e+19, 1e+20, 1e+21], "seebeck_coefficient_microvolt_per_K": {"300 K": [-648, -450, -254, -87], "600 K": [-730, -532, -334, -150], "900 K": [-776, -578, -380, -188]}, "seebeck_coefficient_with_scattering_by_density_of_states_microvolt_per_K": {"300 K": [-620, -422, -228, -50], "600 K": [-691, -493, -296, -112], "900 K": [-738, -539, -342, -155]}, "seebeck_coefficient_by_axis_microvolt_per_K": {"a": {"300 K": [-644, -446, -250, -88], "600 K": [-732, -534, -337, -157], "900 K": [-785, -586, -389, -199]}, "c": {"300 K": [-655, -456, -259, -86], "600 K": [-726, -528, -330, -140], "900 K": [-762, -564, -366, -170]}}, "conductivity_over_relaxation_time_1e18_per_ohm_m_s": {"300 K": [0.023, 0.23, 2.3, 22], "600 K": [0.022, 0.22, 2.2, 21], "900 K": [0.021, 0.21, 2.1, 20]}, "conductivity_over_relaxation_time_by_axis_1e18_per_ohm_m_s": {"a": {"300 K": [0.021, 0.21, 2.0, 19], "600 K": [0.02, 0.2, 1.9, 19], "900 K": [0.019, 0.19, 1.9, 19]}, "c": {"300 K": [0.027, 0.27, 2.7, 27], "600 K": [0.026, 0.26, 2.6, 25], "900 K": [0.024, 0.24, 2.4, 22]}}, "fermi_level_above_the_conduction_band_bottom_eV": {"300 K": [-0.13, -0.07, -0.01, 0.1], "600 K": [-0.32, -0.2, -0.07, 0.08], "900 K": [-0.52, -0.34, -0.16, 0.05]}, "conductivity_mass_in_electron_masses": {"300 K": [1.2, 1.2, 1.2, 1.3], "600 K": [1.3, 1.3, 1.3, 1.3], "900 K": [1.4, 1.4, 1.4, 1.4]}, "seebeck_mass_in_electron_masses": {"300 K": [3.3, 3.3, 3.3, 3.1], "600 K": [3.1, 3.1, 3.1, 3.1], "900 K": [3.0, 3.0, 3.0, 2.9]}, "highest_power_factor_over_relaxation_time_1e10_W_per_m_K2_s": {"300 K": 18, "600 K": 47, "900 K": 71}, "doping_at_that_power_factor_per_cm3": {"300 K": 4e+20, "600 K": 1e+21, "900 K": 1e+21}, "seebeck_coefficient_at_that_power_factor_microvolt_per_K": {"300 K": -152, "600 K": -150, "900 K": -188}, "gap_of_these_bands_eV": 3.71}, "structure": {"origin_choice": 2, "cell": {"a": 4.107, "c": 9.202}, "sites": [["Pr", "2c", 0.25, 0.25, 0.1282], ["O", "2a", 0.75, 0.25, 0], ["I", "2c", 0.25, 0.25, 0.668]], "relaxed_in": "r²SCAN+rVV10", "starting_structure": "a measured one from the Crystallography Open Database"}, "ground_state": {"method": "r²SCAN+rVV10", "program": "our DFT code", "energy_above_hull_meV_per_atom": 0, "magnetic_order_without_4f_moments": "none"}, "notes_on_the_results": {"notes": ["The bands have a gap of 3.71 eV, against a gap of 4.07 eV without spin–orbit coupling. The 4f electrons of Pr are held in the core. That leaves out their moments, which would scatter the carriers, and their levels, which may lie in the gap and trap them.", "Within 0.3 eV of their bottom, the conduction bands have minima at a point near k = (0.38, 0.36, 0) (4 valleys), at a point near k = (0.39, 0.39, 0) (one valley, 0.13 eV higher) and at Γ (one valley, 0.15 eV higher). Here k is in the reciprocal axes of the conventional cell. Valleys with a barrier of under 15 meV between them count as one. Where two bands cross, the interpolation can make the crossing look like a valley.", "The sums count the calculated bands' states within 1.2 eV of the band edges, with BoltzTraP2's limit on the Fermi function's argument (fd._FD_XMAX) set to 60. For the second set, our script finds the mean squared velocity at each energy in bins of 0.005 meV, on up to eight randomly shifted k-meshes.", "BoltzTraP2 interpolated the bands from 747 k-points that symmetry leaves distinct, and misses further points near the edges by about 1 meV. The crystal's lattice planes lie up to 9.2 Å apart, so each k-point near a band edge was put on a line of 16 across the zone, at right angles to those planes. As a check, the sums were repeated with lines of half as many, and with a Fourier series that is smoother from one line to the next, each time with other random shifts. That changes the given tables of Seebeck coefficients and conductivities by 1% or less, with a coefficient's size taken as at least 86 μV/K and at most 500.", "The highest power factor is sought among the dopings of 10¹⁷ to 10²¹ per cm³ that give the coefficient the carriers' own sign, and leave the Fermi level within 0.5 eV of the gap. At 600 and 900 K it is still rising at one of those limits.", "The remaining notes are on the crystal's structure and ground state.", "The ground state's band edges weren't searched for again with spin–orbit coupling, so its gap with that may be too wide."]}, "run_times": {"this_property": ["VASP, r²SCAN single point, 2 runs (6 atoms): 35 s (32 k-points, light settings) and 1.8 min (128 k-points) on 4 vCPUs (AMD EPYC).", "VASP, r²SCAN single point with band energies (6 atoms, 64 k-points, bands at 86 k-points): 3.6 min on 4 vCPUs (AMD EPYC).", "VASP, r²SCAN+SOC single point with band energies, 6 runs (6 atoms, 64 k-points): from 3.1 min (bands at 18 k-points) to 13 min (bands at 198 k-points) on 16 vCPUs (AMD EPYC), summing to 54 min.", "BoltzTraP2, band interpolation and Boltzmann transport, 3 runs (6 atoms, 9 bands): from 19 s (408 irreducible k-points) to 23 s (747 irreducible k-points) on 4 vCPUs (Intel Xeon), summing to 61 s.", "BoltzTraP2, band interpolation and search for valleys (6 atoms, 9 bands, 159 irreducible k-points): 3 s on 4 vCPUs (Intel Xeon).", "Together these used 15 vCPU-hours."]}}